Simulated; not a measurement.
{"material": "amorphous SiO₂/largely crystalline HfO₂ with an oxide layer of 50% Ge and 50% Sr, at 3.6×10¹⁴ cations/cm²", "family": "thinner and thicker dipole layers between amorphous silica and largely crystalline hafnia", "design": {"dopant": "Sr", "codopant": "Ge", "share": 50, "cations": 4}, "added_cations_1e14_per_cm2": {"Ge": 1.81, "Sr": 1.81}, "method": "Learned potentials made this structure. NEP89 quenched the two films, and PET-MAD relaxed them, and then, with every mass set to 25 u, melted the middle of the stack at 5000 K, held it at 3200 K for 4.5 ps, cooled it to 1400 K in 9 ps and then to 100 K, and relaxed it. r²SCAN at 500 eV (PAW, Γ point, dipole correction) then relaxed it for up to 12 steps, towards 0.12 eV/Å. Atoms tagged 0 stayed where the potentials put them, and those tagged 2 moved as one body. The undoped stacks' and crystalline oxides' values were calculated beforehand in the DFT code, with the same PAW files. A threshold shift is the vacuum step of a blank, which is the same stack with a layer of HfO₂, less this stack's. The blank's layer has as many cations as this one. What HSE06 adds to the blank is taken from a blank with eight. No cell was tested for whether bonds still join the silica to the hafnia.", "check_against_measurements": "At this dose the method failed its check. With La, Al and Y, mean shifts from the blank were 0.165 V off, where predicting no shift gives 0.166, though the three came out in the measured order. From the stack with no layer, which wasn't the check's zero, they were 0.05 V off. The measured values were interpolated or scaled from other doses, and the other elements and quantities are unchecked at this one. No measured shift was compared for Ge. Measured with Sr alone, in other stacks: the most negative of five caps of unknown dose (Kirsch et al., Applied Physics Letters, 2008), whose shifts were 0.25 to 0.6 V in size (Sivasubramani et al., VLSI Symposium 2007).", "limits": "There is no silicon channel, gate metal or fixed charge, and the layer was put at the interface by hand. The potentials have no explicit long-range electrostatics. PET-MAD's energies favour large dipoles more than r²SCAN's do, so it probably exaggerates differences between layers. The slab's free faces can set its gap. The melt's height is fixed by an assumed volume for each oxide, which the added thickness mostly repeats.", "note": "This is one small glass. Its step scatters from glass to glass by 0.6 to 1.2 V, depending on the layer, so only the mean of many is a prediction. A state's shares are as the DFT code divides it among the atoms, and another division would give other shares.", "zero_of_the_shifts": "The blank only adds HfO₂ to HfO₂, which should shift nothing, yet its vacuum step lies 0.21 ± 0.05 V from that of the stack with no layer, for an unknown cause. So the zero of these shifts is unsure by about that much, and those from the blank were mostly more negative than the measured ones.", "threshold_shift_of_all_cells_V": {"mean": -0.44, "standard_error": 0.072, "cells": 128, "mean_from_the_stack_with_no_layer": -0.226}, "r2SCAN": {"vacuum_step_hafnia_less_silica_eV": -1.504, "slab_gap_eV": 4.301, "highest_filled_state_shares": {"Si": 0.01, "O": 0.95, "Hf": 0.03, "Sr": 0.0, "Ge": 0.0}, "lowest_empty_state_shares": {"Si": 0.0, "O": 0.39, "Hf": 0.61, "Sr": 0.0, "Ge": 0.0}, "threshold_shift_V": -0.074, "largest_force_left_eV_per_angstrom": 0.801, "dopants": {"Ge": {"effective_coordination_number": 3.91, "oxygen_bond_angstrom": 1.752, "share_of_its_oxygens_on_Si": 0.43, "share_of_its_oxygens_on_Hf": 0.57}, "Sr": {"effective_coordination_number": 5.38, "oxygen_bond_angstrom": 2.545, "share_of_its_oxygens_on_Si": 0.5, "share_of_its_oxygens_on_Hf": 0.75}}, "Si_O_Si_bridges": 43, "oxygens_on_one_Si": 11, "O_O_bonds": 0}, "structure_from_the_learned_potentials": {"cell_angstrom": [10.5, 10.5, 28.0], "elements": "Si O O O O Si O Si O O O O O O O O Si O O O O Si Si O Si Si Si Si O O O O O O O O O Si O O O Si Si O O O Si O Si Si Si Si O O Si O O O O O O O Si Si O O Si Si O Si O O O O O O O Hf O O O O O O Hf Hf Hf Hf Hf Hf Hf O O Hf Hf Hf Hf Hf Hf Hf Hf Hf Hf O O O O O Hf O O O Hf O O Hf O O O O O O O O O O O O O Hf O O Hf O O O O O Hf O O O O O O O Sr Ge Ge Sr O O O O", "tags": "0000011001100101111111111000100010000001101111100111010010010100111111102211121211121211122221211111122122122111212211122212221222112222111221121111111111", "positions_angstrom": [[9.438, 1.567, 7.423], [3.667, 6.087, 7.582], [10.252, 8.343, 5.802], [7.912, 2.169, 7.575], [0.241, 3.894, 8.704], [9.585, 9.494, 11.636], [7.176, 9.202, 16.762], [0.986, 3.529, 7.33], [6.335, 0.138, 7.337], [3.048, 6.616, 15.458], [5.724, 0.246, 11.704], [3.45, 8.221, 9.105], [4.907, 9.695, 5.445], [1.451, 2.149, 10.752], [9.073, 8.654, 8.301], [0.148, 4.31, 13.734], [9.108, 3.816, 14.029], [6.346, 2.872, 11.397], [8.455, 3.578, 12.584], [2.329, 0.85, 13.026], [9.776, 6.507, 12.782], [6.331, 6.862, 10.826], [6.707, 4.829, 15.414], [9.186, 2.518, 14.98], [9.849, 4.788, 9.697], [6.342, 1.71, 7.692], [2.511, 9.424, 8.515], [1.383, 8.343, 6.006], [8.017, 9.706, 11.425], [2.467, 2.821, 7.453], [5.47, 8.047, 7.386], [5.261, 2.635, 6.876], [6.863, 0.979, 15.653], [9.355, 0.16, 6.642], [1.267, 4.969, 6.656], [10.402, 2.577, 6.567], [9.43, 6.233, 9.042], [3.481, 10.419, 5.857], [10.253, 1.352, 8.816], [1.76, 10.284, 9.622], [5.24, 6.518, 9.672], [2.72, 5.62, 6.336], [2.589, 2.106, 11.951], [8.433, 4.06, 10.067], [5.877, 1.637, 9.256], [3.242, 8.549, 13.171], [0.486, 5.392, 12.545], [7.583, 8.795, 6.057], [6.082, 9.27, 6.522], [5.478, 1.636, 10.823], [6.633, 9.51, 12.214], [9.031, 7.676, 9.536], [2.229, 6.995, 5.572], [10.291, 0.358, 11.258], [9.071, 9.065, 6.713], [2.196, 9.582, 5.287], [2.624, 3.475, 12.694], [1.453, 8.596, 7.612], [3.56, 4.339, 5.669], [7.524, 7.532, 10.008], [3.37, 10.364, 7.497], [10.02, 8.269, 10.678], [4.518, 7.212, 8.394], [3.714, 2.834, 6.356], [7.06, 9.628, 13.788], [8.176, 4.961, 14.722], [6.589, 9.944, 15.318], [7.47, 4.009, 11.387], [0.261, 4.961, 11.025], [0.7, 0.937, 10.054], [3.921, 1.838, 11.034], [3.457, 1.497, 5.426], [0.216, 10.089, 20.687], [3.72, 2.315, 20.895], [8.954, 4.052, 18.899], [9.945, 9.238, 13.212], [5.214, 0.756, 17.921], [7.219, 0.843, 22.276], [5.524, 3.632, 19.138], [7.215, 10.089, 20.688], [3.914, 3.496, 16.981], [6.081, 6.28, 15.695], [1.955, 3.664, 19.148], [5.467, 7.25, 22.706], [7.008, 4.948, 18.655], [3.718, 0.841, 22.274], [9.067, 2.708, 17.062], [7.062, 10.411, 18.589], [1.841, 7.72, 16.947], [1.967, 8.68, 21.171], [8.968, 3.433, 21.191], [8.966, 4.807, 22.66], [1.968, 1.993, 22.711], [9.001, 7.961, 17.262], [5.467, 8.68, 21.171], [0.47, 10.366, 18.542], [3.506, 10.238, 14.319], [5.364, 2.25, 16.329], [5.588, 7.594, 17.128], [3.698, 4.595, 18.562], [3.693, 10.031, 18.57], [7.216, 6.1, 22.286], [3.716, 6.1, 22.285], [5.58, 8.898, 19.037], [8.966, 7.249, 22.706], [5.466, 10.054, 22.638], [7.128, 3.952, 16.833], [1.965, 4.807, 22.66], [5.468, 3.432, 21.192], [5.117, 9.289, 15.391], [2.277, 5.961, 17.993], [1.857, 8.784, 18.991], [0.217, 6.099, 22.284], [2.264, 9.711, 15.632], [3.715, 4.84, 20.706], [0.218, 0.843, 22.274], [7.883, 1.602, 18.308], [7.528, 6.793, 17.993], [10.438, 6.679, 17.656], [0.216, 4.841, 20.704], [5.467, 4.808, 22.66], [7.218, 4.842, 20.705], [3.732, 8.354, 17.399], [0.217, 2.318, 20.896], [8.97, 10.052, 22.639], [1.966, 7.249, 22.704], [2.199, 0.792, 18.467], [3.717, 7.563, 20.889], [0.216, 7.563, 20.888], [8.967, 8.679, 21.171], [5.174, 6.027, 18.309], [0.164, 3.89, 16.897], [1.969, 3.432, 21.191], [8.968, 1.992, 22.713], [7.217, 7.563, 20.888], [7.219, 2.318, 20.897], [10.23, 1.143, 17.19], [5.664, 3.766, 14.831], [0.473, 4.906, 18.497], [5.47, 1.992, 22.713], [1.968, 10.054, 22.639], [0.205, 9.103, 16.97], [8.886, 9.248, 18.922], [3.712, 10.088, 20.686], [6.76, 5.478, 11.564], [5.963, 8.047, 11.903], [0.284, 0.522, 14.862], [2.451, 7.28, 13.962], [9.82, 7.672, 14.048], [3.005, 4.127, 14.809], [1.942, 6.046, 12.823], [4.115, 1.503, 15.099], [8.675, 7.766, 15.285], [0.875, 7.568, 14.859]]}, "structure_after_r2SCAN": {"cell_angstrom": [10.5, 10.5, 28.0], "elements": "Si O O O O Si O Si O O O O O O O O Si O O O O Si Si O Si Si Si Si O O O O O O O O O Si O O O Si Si O O O Si O Si Si Si Si O O Si O O O O O O O Si Si O O Si Si O Si O O O O O O O Hf O O O O O O Hf Hf Hf Hf Hf Hf Hf O O Hf Hf Hf Hf Hf Hf Hf Hf Hf Hf O O O O O Hf O O O Hf O O Hf O O O O O O O O O O O O O Hf O O Hf O O O O O Hf O O O O O O O Sr Ge Ge Sr O O O O", "tags": "0000011001100101111111111000100010000001101111100111010010010100111111102211121211121211122221211111122122122111212211122212221222112222111221121111111111", "positions_angstrom": [[9.438, 1.567, 7.423], [3.667, 6.087, 7.582], [10.252, 8.343, 5.802], [7.912, 2.169, 7.575], [0.241, 3.894, 8.704], [9.58, 9.575, 11.647], [6.938, 9.736, 16.568], [0.986, 3.529, 7.33], [6.335, 0.138, 7.337], [3.409, 7.31, 15.496], [5.633, 0.368, 11.628], [3.45, 8.221, 9.105], [4.907, 9.695, 5.445], [1.47, 2.263, 10.552], [9.073, 8.654, 8.301], [0.208, 4.402, 13.782], [9.114, 4.16, 14.007], [6.437, 2.944, 11.351], [8.496, 3.726, 12.592], [2.136, 1.447, 13.037], [10.121, 6.572, 12.819], [6.334, 6.942, 10.819], [6.693, 5.356, 15.205], [8.975, 2.952, 15.062], [9.926, 4.833, 9.729], [6.342, 1.71, 7.692], [2.511, 9.424, 8.515], [1.383, 8.343, 6.006], [8.009, 9.848, 11.427], [2.467, 2.821, 7.453], [5.47, 8.047, 7.386], [5.261, 2.635, 6.876], [6.563, 1.447, 15.202], [9.355, 0.16, 6.642], [1.267, 4.969, 6.656], [10.402, 2.577, 6.567], [9.43, 6.233, 9.042], [3.481, 10.419, 5.857], [10.253, 1.352, 8.816], [1.792, 10.306, 9.632], [5.263, 6.538, 9.666], [2.72, 5.62, 6.336], [2.448, 2.491, 11.817], [8.505, 4.108, 10.089], [5.787, 1.699, 9.243], [2.94, 9.108, 13.127], [0.864, 5.333, 12.542], [7.583, 8.795, 6.057], [6.082, 9.27, 6.522], [5.448, 1.8, 10.826], [6.58, 9.643, 12.15], [9.051, 7.683, 9.542], [2.229, 6.995, 5.572], [10.339, 0.427, 11.269], [9.071, 9.065, 6.713], [2.196, 9.582, 5.287], [2.219, 3.993, 12.354], [1.453, 8.596, 7.612], [3.56, 4.339, 5.669], [7.544, 7.602, 10.03], [3.37, 10.364, 7.497], [9.992, 8.342, 10.688], [4.518, 7.212, 8.394], [3.714, 2.834, 6.356], [6.977, 9.778, 13.73], [8.177, 5.391, 14.525], [6.367, 10.39, 15.109], [7.524, 4.113, 11.38], [0.361, 5.109, 11.006], [0.72, 0.957, 10.026], [3.955, 2.267, 11.218], [3.457, 1.497, 5.426], [-0.046, 10.81, 20.622], [3.458, 3.036, 20.83], [8.655, 4.608, 18.892], [9.951, 9.326, 13.22], [4.883, 1.24, 17.68], [6.957, 1.564, 22.21], [5.278, 4.31, 19.079], [6.953, 10.81, 20.623], [3.851, 4.052, 16.832], [6.064, 6.817, 15.321], [1.711, 4.3, 19.071], [5.205, 7.971, 22.641], [6.732, 5.629, 18.554], [3.456, 1.562, 22.209], [8.792, 3.36, 17.061], [6.768, 10.947, 18.471], [1.65, 8.345, 16.961], [1.705, 9.401, 21.106], [8.706, 4.154, 21.126], [8.704, 5.528, 22.595], [1.707, 2.714, 22.646], [8.745, 8.513, 17.159], [5.206, 9.401, 21.106], [0.199, 10.946, 18.496], [3.264, 10.8, 14.303], [5.352, 2.73, 16.278], [5.202, 8.038, 16.67], [3.462, 5.126, 18.394], [3.431, 10.646, 18.505], [6.955, 6.82, 22.22], [3.455, 6.821, 22.22], [5.312, 9.64, 19.043], [8.705, 7.97, 22.641], [5.204, 10.775, 22.573], [7.002, 4.682, 16.727], [1.703, 5.528, 22.595], [5.207, 4.153, 21.127], [4.879, 9.753, 15.182], [2.019, 6.495, 17.773], [1.6, 9.383, 18.92], [-0.045, 6.82, 22.219], [2.021, 10.259, 15.604], [3.454, 5.561, 20.641], [-0.044, 1.564, 22.209], [7.191, 2.248, 17.805], [7.177, 7.44, 17.838], [10.168, 7.408, 17.926], [-0.046, 5.562, 20.639], [5.205, 5.529, 22.594], [6.956, 5.562, 20.64], [3.52, 8.982, 17.374], [-0.044, 3.039, 20.83], [8.708, 10.773, 22.574], [1.704, 7.97, 22.639], [1.906, 1.381, 18.376], [3.456, 8.284, 20.824], [-0.046, 8.284, 20.822], [8.706, 9.4, 21.106], [4.873, 6.58, 18.002], [-0.194, 4.63, 16.828], [1.707, 4.153, 21.126], [8.706, 2.713, 22.648], [6.955, 8.284, 20.823], [6.958, 3.038, 20.831], [9.861, 1.768, 17.328], [5.672, 4.235, 14.689], [0.227, 5.551, 18.442], [5.208, 2.713, 22.648], [1.707, 10.775, 22.574], [-0.078, 9.727, 16.856], [8.59, 9.908, 18.827], [3.451, 10.809, 20.621], [6.783, 5.569, 11.573], [5.927, 8.162, 11.852], [-0.079, 0.893, 14.909], [2.529, 7.707, 14.017], [9.929, 7.74, 14.046], [3.259, 4.502, 14.537], [2.185, 6.264, 13.07], [3.982, 2.048, 15.053], [8.762, 7.969, 15.273], [0.951, 7.758, 14.983]]}, "run_times": ["melt and quench of 2 cells with the learned potential PET-MAD, 64 runs (154 atoms): 1,842 to 5,367 s each on 4 vCPUs (AMD EPYC, Intel Xeon).", "r²SCAN relaxation, 128 runs (154 atoms): 109 to 813 s each on 16 vCPUs (AMD EPYC, Intel Xeon).", "HSE06 single point, 4 runs (154 atoms): 447 to 645 s each on 16 vCPUs (AMD EPYC)."]}